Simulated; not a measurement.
{"material": "amorphous SnO₂", "defect": "Cl in place of O", "method": "These results are calculated by density functional theory, in the hybrid HSE06 unless a key names another functional. The film is modelled by 6 periodic cells, with no surface, which were chosen from 8 for a low energy and a wide gap. First the learned potential PET-MAD-S 1.6 quenched them from the melt at about 60 K/ps, with springs to keep hot anions from pairing. r²SCAN then aged each by keeping whichever of over 100 local disturbances lowered it, and r²SCAN+rVV10 relaxed it to zero stress. Plain r²SCAN then relaxed its atoms once more. Each site is a random O atom of a cell. The film only relaxes about the defect, and isn't melted or annealed with it, so an impurity that was there during growth may be bonded otherwise. Our plane-wave PAW DFT code relaxed each charge at fixed volume and spin, first in r²SCAN (500 eV) from distorted starts and from the neighbouring charges' structures, and then in HSE06 (450 eV) from the best of those, at the k-point (¼, ¼, ¼), with Γ too for the band edges. Spin–orbit coupling and zero-point motion are left out. Charged cells have Kumagai and Oba's correction, and vertical levels that of Gake et al., both in our own code, with the film's dielectric constants from perturbation theory in r²SCAN, at Γ in one to three of its cells.", "known_error": "In our tests, mostly on vacancies, H and main-group guests in oxides and nitrides, a site's thermodynamic level in HSE06 moved by 0.05 eV in VASP at the same structures (root mean square), by 0.2 in a cell four times as large, and by 0.2 with 60% more starts, which moved a mean of six sites by 0.1. Most hardly moved, and a few by 1 eV or more. Those starts moved HSE06's vertical levels by 0.4 eV, and formation energies in both HSE06 and r²SCAN by 0.2, apart from two sites in Si₃N₄. Where we compared them, HSE06's gaps of such cells lay from about 1.5 eV under measured ones (SiO₂ and AlN) to about 1 over (Nb₂O₅), so whether a level near an edge is in a real film's gap isn't settled.", "check_against_measurements": "In HSE06, eleven vertical levels in amorphous oxides were 0.9 eV from measured absorption, photoemission and detrapping energies (root mean square), which misses our bar of 0.6, though an absorption also has the attraction that these leave out. The error in a change was 1.2 eV, against 2.1 for predicting none. HSE06's thermodynamic levels in two silicate glasses failed against redox potentials in melts: under 80% of pairs were in order, and changes were worse than predicting none. A melt compensates each charge and these cells don't, and the errors follow the defect's charge, by about 1 eV for each unit.", "definitions": "A level is the Fermi level at which two relaxed charges are equal in energy, whatever barrier lies between them. A vertical level keeps the atoms of its first charge, and has no attraction between electron and hole. Each method's edges are its own highest filled and lowest empty levels of the same cell with nothing added. They can be tail states, and they and the film's own traps can lie on the miscoordinated atoms that a fast quench leaves. U is the level at which a charge gains an electron less that at which it loses one. It is given only at sites where every carrier is on or beside the defect, so its mean needn't be the difference of the mean levels. A carrier counts as spread if under about half of it lies in a sphere of 15 atoms' volume. So small a cell can't hold a shallow, hydrogen-like state. A state with no unpaired electron is spin-restricted. Each method has its own state of each charge, which is the lowest that it found, except that one with a spread carrier has to be 0.7 eV lower to count, and one with a carrier trapped elsewhere 0.5 eV. Charges that weren't tried can be lower, as the film itself can trap further carriers. A bond is any contact within 0.45 Å of the covalent radii's sum that no third atom bridges at over 80°. Formation energies have the Fermi level at the method's own valence edge, and exchange atoms with Cl₂ molecules and O₂ molecules. They leave out what the glass itself gained, where undoing the defect shows a gain.", "charges_tried": ["+1", "0", "−1"], "sites": 6, "levels": [{"charges": "+1/0", "above_valence_edge_in_hse06_ev": null, "below_conduction_edge_in_hse06_ev": null, "above_valence_edge_by_site_in_hse06_ev": [null, null, null, null, null, null], "notes_on_hse06": ["At all 6 sites there is no value, as a carrier is spread over the cell at charge 0."]}, {"charges": "0/−1", "above_valence_edge_in_hse06_ev": null, "below_conduction_edge_in_hse06_ev": null, "above_valence_edge_by_site_in_hse06_ev": [null, null, null, null, null, null], "notes_on_hse06": ["At all 6 sites there is no value, as a carrier is spread over the cell at charge 0 and −1."]}], "states_in_hse06": [{"charge": "+1", "sites_where_it_is_the_lowest_of_the_charges_tried_somewhere_in_the_gap": 6, "sites_by_unpaired_electrons": {"0": 6}, "bonds_of_the_added_Cl": {"Sn": {"mean_number": 2.0, "mean_length_angstrom": 2.52}}, "formation_energy_in_hse06_ev": {"mean": -0.53, "standard_deviation": 0.95, "sites": 6}, "formation_energy_in_r2scan_ev": {"mean": 0.36, "standard_deviation": 0.96, "sites": 6}}, {"charge": "0", "sites_by_where_its_carriers_lie": {"some spread over the cell": 6}, "sites_where_it_is_the_lowest_of_the_charges_tried_somewhere_in_the_gap": 0}, {"charge": "−1", "sites_by_where_its_carriers_lie": {"some spread over the cell": 6}, "sites_where_it_is_the_lowest_of_the_charges_tried_somewhere_in_the_gap": 0}], "film": {"cells": 6, "atoms_in_a_cell": {"O": 70, "Sn": 35}, "atoms_of_all_its_cells_by_number_of_bonds_in_r2scan": {"O": {"2": 32, "3": 369, "4": 19}, "Sn": {"5": 31, "6": 161, "7": 18}}, "density_in_r2scan_rvv10_g_per_cm3": 6.65, "static_dielectric_constant_in_r2scan": 14.85, "electronic_dielectric_constant_in_r2scan": 4.44, "gap_in_hse06_ev": 2.31, "gap_in_r2scan_ev": 1.22, "cells_found_to_trap_one_hole_stably_with_nothing_added_in_hse06": "6 of 6", "level_of_that_hole_above_valence_edge_in_hse06_ev": {"mean": 0.95, "standard_deviation": 0.16, "sites": 6}, "cells_found_to_trap_one_electron_stably_with_nothing_added_in_hse06": "0 of 6"}, "run_times": ["a batch of r²SCAN relaxations in our DFT code, 63 runs (105 atoms): 14 to 784 s each on 16 vCPUs (AMD EPYC).", "a batch of r²SCAN single points in our DFT code, 6 runs (105 atoms): 9 to 14 s each on 16 vCPUs (AMD EPYC).", "a batch of HSE06 relaxations in our DFT code, 33 runs (2 to 105 atoms): 10 to 1,091 s each on 16 vCPUs (AMD EPYC).", "a batch of HSE06 single points in our DFT code, 6 runs (105 atoms): 34 to 45 s each on 16 vCPUs (AMD EPYC)."]}